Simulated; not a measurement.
{"formula": "Cr2VO5", "space_group": "I4_1/amd", "property": "relaxed structure and formation energy", "method": {"name": "r²SCAN+U (U = 1 eV on Cr and 1 eV on V)", "program": "dft", "known_error": "On oxides and halides with a U in our tests, it missed measured formation enthalpies by 0.03 eV per atom and volumes by 1% on average. Its competing phases and elements may have used any of our builds. Put on one zero, their energies agreed within 0.13 meV per atom in nine of ten, but about one magnetic run in fifty ended in another state."}, "notes": ["A learned potential took the relaxation's first steps, and DFT finished it. No distortion of lower symmetry was looked for, except any that an order of spins or orbitals brings, so the crystal may be unstable against one.", "The hull is built from a list of measured and predicted phases of these elements, in the same method. Most of those were relaxed by a learned potential and then loosely by DFT, which in a few left the potential's cell as it was.", "The energies of the metals with a U, and of O₂, F₂ and Cl₂, each have a shift that is fitted to measured formation enthalpies.", "A label such as O1 counts that element's sites, in the structure's order.", "The formation energy is relative to Cr's fitted energy, V's fitted energy and O₂'s fitted energy.", "Our list of phases has no other structure of this formula, so none was compared.", "In our tests on oxides, the gap in r²SCAN with a U missed measured ones by 0.5 eV on average, and was about as often too wide as too narrow.", "r²SCAN+U can choose the wrong magnetic order, or give one to a crystal that really has none."], "caution": "Some of these results are doubtful; see the notes after them.", "structure": {"origin_choice": 2, "cell": {"a": 5.506, "c": 12.516}, "sites": [["Cr", "8c", 0, 0, 1], ["V", "4b", 0, 0.25, 0.375], ["O", "4a", 0, 0.75, 0.125], ["O", "16h", 0, 0.0191, 0.7013]], "relaxed_in": "r²SCAN+U (U = 1 eV on Cr and 1 eV on V)", "before_relaxation": {"source": "a calculated one from the Alexandria database", "space_group": "I4_1/amd", "origin_choice": 2, "cell": {"a": 5.608, "c": 12.741}, "sites": [["Cr", "8c", 0, 0, 1], ["V", "4b", 0, 0.25, 0.375], ["O", "4a", 0, 0.75, 0.125], ["O", "16h", 0, 0.0194, 0.7014]]}}, "values": {"formation_energy_eV_per_atom": -2.325, "energy_above_hull_meV_per_atom": 84, "band_gap_eV": 0.77, "gap_is_direct": true, "least_direct_gap_eV": 0.77, "density_g_per_cm3": 4.11, "volume_Å3_per_atom": 11.86, "magnetic_order": "ferromagnetic", "kind_of_order_is_decided_in_this_method": true, "net_moment_μB_per_formula_unit": 7.0, "dimensions_of_bonding": 3, "is_polar": false, "nearest_neighbours_Å": {"V–O": 1.76, "Cr–O": 1.97}, "neighbours": {"Cr": "6 O (4 at 1.97 and 2 at 2.08 Å) [CrO₆ octahedron, angles 77 to 103°]", "V": "4 O at 1.76 Å [VO₄ tetrahedron, angles 107 to 114°]", "O1": "4 Cr at 2.08 Å", "O2": "1 V at 1.76 Å and 2 Cr at 1.97 Å"}, "shortest_distances_of_other_pairs_Å": {"Cr–Cr": 2.75, "Cr–V": 3.45}, "lowest_mixture_of_other_formulas": [{"formula": "Cr2O3", "space_group": "R-3c", "share_of_atoms": 0.625, "formation_energy_eV_per_atom": -2.375, "structure_is_from": "the Materials Project"}, {"formula": "VO2", "space_group": "P2_1/c", "share_of_atoms": 0.375, "formation_energy_eV_per_atom": -2.465, "structure_is_from": "our own calculations"}], "energy_above_that_mixture_meV_per_atom": 84}, "notes_on_the_results": {"notes": ["Through its 6 O, Cr shares faces with 2 Cr, and corners with 4 Cr (Cr–O–Cr 124°) and 4 V. Through its 4 O, V shares corners with 8 Cr.", "The gap depends on the magnetic order: on the k-points of the final runs in r²SCAN+U, an order with opposed spins at +12.9 meV per Cr or V atom has a gap about 0.4 eV wider than the given order's.", "Occupations of the d shells' natural orbitals, out of 1 for each spin, with U = 1 eV on Cr and 1 eV on V: Cr, majority 0.98, 0.97, 0.96, 0.34 × 2 and minority 0.22 × 2, 0.08, 0.07, 0.06; V, majority 0.91, 0.34, 0.31, 0.30 × 2 and minority 0.27, 0.24 × 2, 0.20, 0.13.", "The electrons with a U may settle in several states, and this is the lowest that a search found in this cell.", "The band gap is direct, at Γ. Both edges of the gap belong to the majority spin."]}, "run_times": {"relaxation_and_ground_state": ["The learned potential PET-OMat, first guess at the structure, which DFT may not use (16 atoms): 13 s on 4 vCPUs (AMD EPYC).", "r²SCAN+U single point, 11 runs (16 atoms): from 9 s (32 k-points, spin-polarised, light settings) to 36 s (147 k-points, spin-polarised, light settings) on 4 vCPUs (AMD EPYC), summing to 3.2 min.", "r²SCAN+U single point, 10 runs (spin-polarised): from 16 s to 34 s (both of those: 32 atoms, 64 k-points, light settings) on 16 vCPUs (AMD EPYC), summing to 3.7 min.", "r²SCAN+U search for the lowest filling of the orbitals, 2 runs (16 atoms, 16 k-points, spin-polarised, light settings): 6 to 15 s each on 4 vCPUs (AMD EPYC).", "r²SCAN+U relaxation, 3 runs (spin-polarised): from 14 s (16 atoms, 147 k-points, 6 steps) to 31 s (32 atoms, 30 k-points, 5 steps) on 16 vCPUs (AMD EPYC), summing to 67 s.", "r²SCAN+U single point with band energies (16 atoms, 200 k-points, bands at 70 k-points, spin-polarised): 13 s on 16 vCPUs (AMD EPYC).", "r²SCAN+U single point with band energies (16 atoms, 200 k-points, bands at 3 k-points, spin-polarised): 20 s on 4 vCPUs (AMD EPYC).", "Together these used 97 vCPU-minutes."]}}